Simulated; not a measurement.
{"title": "Dissociative adsorption, on bare Ir(111): MoOCl₄ dissociates at its bond to Cl", "sort": "dissociative adsorption", "process": "Steps of this sort occur in chemical vapour and atomic layer deposition. These molecules and this surface are one of many combinations that were calculated for comparison, and need not be a working process.", "equation": "MoOCl₄ → MoOCl₃* + Cl*", "notation": "A star marks what is bound to the surface.", "surface": "bare Ir(111)", "molecules": ["MoOCl₄, tetrachlorooxomolybdenum"], "series": [{"series": "on several surfaces: MoOCl₄ dissociates at its bond to Cl", "what_changes": "the surface", "here": "bare Ir(111)"}, {"series": "on bare Ir(111): a precursor of Mo dissociates at its bond to Cl", "what_changes": "the rest of the precursor", "here": "MoOCl₄"}], "method": {"slab": "The slab was cut from the bulk crystal, with 4 atomic layers. The lowest 2 are held at the bulk's places. The cell has r²SCAN+rVV10's own lattice constants. For this record DFT relaxed all but the 32 held atoms of the slab's 64 (Ir₆₄), in a periodic cell of 10.84 by 10.84 Å at 120° (1.02 nm²) that is 25 Å high.", "dft": "Plane-wave PAW DFT in our DFT code, with a cutoff of 570 eV (around which the plane waves fade out), a 3×3 mesh of k-points shifted from Γ by 0.5 and 0.5 of a step, Gaussian smearing of 0.2 eV and a dipole correction. Each gas is one molecule in a box, at the same cutoff. Structures were converged on r²SCAN+rVV10's own forces, to 0.03 eV/Å unless a doubt says otherwise, by our optimiser, in which a learned potential only chooses the next point. Each energy is then a single point with a search for lower electronic states, magnetic ones included. The values in rev-vdW-DF2 and RPBE are such single points on r²SCAN+rVV10's structures, and not those methods' own minima or saddles. RPBE has no dispersion term, so can put a state that dispersion binds, as it does a large adsorbed molecule, far too high.", "search": "Paths were searched with the potential PET-MAD (PET-MAD-S 1.6, learned from r²SCAN without spin), with D3(BJ) added. From 6 choices of reacting atoms it relaxed 222 poses with the bonds half made, tried to climb from 33 of them to saddles, and drove the bonds from 20 other starts, and found 12 paths, repeats included. The choices were of these sorts: over one Ir atom; with the molecule's Mo brought to an Ir atom bonded to nine Ir, and its Cl to an Ir atom bonded to nine Ir; with only the ligand brought to an Ir atom bonded to nine Ir. A second learned potential made 192 further searches for saddles and relaxed 200 poses of the adsorbed gas. The path that is given began as the second potential's proposal. 9 of the lowest paths were then tried in DFT. The record gives one that runs downhill from the gas if there is one, and otherwise the lowest, preferring those without side reactions. Each saddle has a negative curvature in DFT, and was followed down on both sides. A lower path, or another reaction altogether, may exist. Any barrier between the gas and the path's start wasn't searched for in DFT.", "zero_point_terms": "They are harmonic, from the vibrations of 7 atoms at and around the reacting bonds, with all the others held. Each is for r²SCAN+rVV10's own states, and needn't suit a method whose value is between others.", "warnings": "The optimiser's points go through the program's interface for dynamics, which can warn of a trajectory's energy whenever the search jumps to an unrelated structure. A real change of electronic state at a given structure shows against its single point, and is then listed as a doubt."}, "known_errors": ["This sort of step missed our check against measurements. Against 10 barriers from the gas to the dissociation of H₂, CH₄ and NH₃ on elemental metals, derived from experiments, r²SCAN+rVV10 was off by 0.34 eV on average (55% of their mean size), and too low in 9. Of 24 differences over 0.3 eV between those cases, r²SCAN+rVV10 had the right sign in 24, and was off by 0.26 eV (35%) on average. Most of the references are for a rigid face, where ours relaxes. That of H₂ on Ru is on the way in from the gas, where ours is a later saddle. No precursor was checked.", "In 97 random steps of this kind, searched with one potential, a second search with twice the tries found a path more than 0.1 eV lower, or one with no barrier, in 16, where barriers averaged 0.9 eV. Three slower ones hadn't ended, and neither search can find a mechanism that wasn't among its routes.", "On our structures, mostly of non-metals, VASP's single points repeated 133 of r²SCAN+rVV10's barriers to 0.008 eV on average (1% of their mean size), and 159 reaction energies to 0.012 eV (1%). A finer k-mesh moved such values by under 0.01 eV on average (under 1%), and by 0.17 eV at most.", "Energies are electronic ones, extrapolated to no smearing, with no zero-point, thermal or entropy terms and no spin–orbit coupling. They hold for this slab and coverage, and the slab's size wasn't varied for this case."], "doubts": ["Some of these results are doubtful; see the notes after them."], "reacting_bonds": {"site_and_mechanism": "over one Ir atom (as the search began, since a pair that it drew together doesn't meet on the path)", "bonds_to_break": ["Mo65–Cl68"], "pairs_that_the_search_drew_together": ["Mo65–Ir52", "Cl68–Ir52"]}, "outcome": "One saddle was found on the path.", "values": [{"quantity": "barrier, for a later part of the step", "definition": "The energy of the saddle less that of the path's start.", "eV": {"r²SCAN+rVV10": 0.02, "rev-vdW-DF2": 0.04, "RPBE": 0.0}, "agreement": "The slab's 2 methods with dispersion span 0.02 eV.", "zero_point_term_to_add_eV": {"r²SCAN+rVV10": -0.01}}, {"quantity": "saddle's energy from the gas, for a later part of the step", "definition": "The energy of the saddle less that of the reactants apart. It's negative where the saddle lies below the gas's level.", "eV": {"r²SCAN+rVV10": -3.41, "rev-vdW-DF2": -2.73, "RPBE": -0.67}, "agreement": "The slab's 2 methods with dispersion agree on the sign, and span 0.68 eV, or 20% of r²SCAN+rVV10's value. RPBE, without dispersion, has the same sign as r²SCAN+rVV10.", "zero_point_term_to_add_eV": {"r²SCAN+rVV10": 0.01}}, {"quantity": "reverse barrier, for a part of the step", "definition": "The energy of the saddle less that of the path's end.", "eV": {"r²SCAN+rVV10": 0.42, "rev-vdW-DF2": 0.34, "RPBE": 0.29}, "agreement": "The slab's 2 methods with dispersion span 0.08 eV, or 19% of r²SCAN+rVV10's value.", "zero_point_term_to_add_eV": {"r²SCAN+rVV10": 0.0}}, {"quantity": "reaction energy", "definition": "The energy of the path's end less that of the reactants apart. It's negative where the step releases energy. The product is the minimum in which this path ends, and may not be the lowest.", "eV": {"r²SCAN+rVV10": -3.83, "rev-vdW-DF2": -3.07, "RPBE": -0.97}, "agreement": "The slab's 2 methods with dispersion agree on the sign, and span 0.76 eV, or 20% of r²SCAN+rVV10's value. RPBE, without dispersion, has the same sign as r²SCAN+rVV10.", "zero_point_term_to_add_eV": {"r²SCAN+rVV10": 0.01}}], "rate_constants": {"about": "log₁₀ of rates in s⁻¹ over one saddle at one site, by harmonic transition-state theory. Each takes its method's energies, and r²SCAN+rVV10's quantum vibrations of the atoms that the zero-point terms cover, with those under 50 cm⁻¹ raised to that. The spread is that of the methods with dispersion. It isn't the whole error, since tunnelling, other paths, anharmonic motion and the other atoms' entropy are left out. None is given where a barrier is too low for the theory, or from a molecule that the method binds by under 3kT. They haven't been checked against measurements, and aren't rates of growth or etching.", "tables": [{"of": "Backwards from the path's end over the saddle. That saddle is only a later part's, and an earlier one may lie higher.", "rates": [{"celsius": 100, "log10_per_second": {"r²SCAN+rVV10": 6.6, "rev-vdW-DF2": 7.7, "RPBE": 8.4}, "spread_in_decades": 1.1}, {"celsius": 200, "log10_per_second": {"r²SCAN+rVV10": 7.8, "rev-vdW-DF2": 8.7, "RPBE": 9.2}, "spread_in_decades": 0.9}, {"celsius": 300, "log10_per_second": {"r²SCAN+rVV10": 8.6, "rev-vdW-DF2": 9.3, "RPBE": 9.8}, "spread_in_decades": 0.7}, {"celsius": 400, "log10_per_second": {"r²SCAN+rVV10": 9.2, "rev-vdW-DF2": 9.8, "RPBE": 10.1}, "spread_in_decades": 0.6}]}]}, "notes": ["A separate search over sites and conformers found no product of this equation alone that lies more than 0.05 eV below this path's.", "In the potential, 5 of the 12 paths that were found reached the product with no saddle."], "states": {"about": "All of these are r²SCAN+rVV10's, unless a key names another method. An atom's number is its place in the cell, and a bonded neighbour is any atom within about 1.3 times the sum of the covalent radii, which at a saddle can be a mere contact. Energies count from the surface before the step, with any arriving gas far away. An imaginary wavenumber is from DFT's curvature along a direction that the optimiser's model gave, so its size is a lower limit. Where a molecule has no bound empty level, its LUMO is a state of its box. A d band's centre is taken from 10 eV below the Fermi level to 5 eV above. The dipole is the whole cell's, and is positive where its positive end is on top.", "in_order": [{"state": "the surface before the step", "is": "a minimum", "bonded_neighbours_Å": {"Ir52": "9 Ir at 2.68 to 2.71"}, "bader_charges_e": {"Ir52": -0.07}, "work_function_eV": 5.63, "d_band_centres_from_the_fermi_level_eV": {"Ir52": -2.39}, "dipole_e_Å": 0.01}, {"state": "the arriving gas", "is": "a molecule of MoOCl₄", "lengths_Å": {"Mo65–Cl68": 2.29}, "bonded_neighbours_Å": {"Mo65": "O66 1.65, Cl70 2.29, Cl67 2.29, Cl69 2.29, Cl68 2.29", "Cl68": "Mo65 2.29"}, "bader_charges_e": {"Mo65": 2.39, "Cl68": -0.44}, "homo_lumo_gap_eV": {"r²SCAN+rVV10": 1.66}}, {"state": "the path's start", "is": "a minimum", "energy_eV": -3.43, "lengths_Å": {"Mo65–Cl68": 2.82, "Mo65–Ir52": 2.5, "Cl68–Ir52": 3.31}, "bonded_neighbours_Å": {"Ir52": "Mo65 2.50, 9 Ir at 2.69 to 2.82", "Mo65": "O66 1.76, Cl69 2.29, Cl67 2.43, Cl70 2.57, Cl68 2.82, Ir52 2.50, Ir53 2.88, Ir49 2.91", "Cl68": "Ir56 2.36, Mo65 2.82"}, "bader_charges_e": {"Ir52": -0.21, "Mo65": 1.91, "Cl68": -0.45, "sum over the atoms from the gas": -0.67}, "work_function_eV": 5.84, "dipole_e_Å": -0.11, "other_bonds_since_the_reactants": "Ir49–Mo65, Ir49–O66, Ir53–Mo65, Ir53–Cl67, Ir56–Cl68 and Ir64–Cl70 formed"}, {"state": "the saddle", "is": "a saddle", "energy_eV": -3.41, "lengths_Å": {"Mo65–Cl68": 3.21, "Mo65–Ir52": 2.48, "Cl68–Ir52": 3.49}, "imaginary_wavenumber_per_cm": 57, "bonded_neighbours_Å": {"Ir52": "Mo65 2.48, 9 Ir at 2.68 to 2.84", "Mo65": "O66 1.75, Cl69 2.28, Cl67 2.40, Cl70 2.56, Ir52 2.48, Ir49 2.88, Ir53 2.91", "Cl68": "Ir56 2.34"}, "bader_charges_e": {"Ir52": -0.23, "Mo65": 1.9, "Cl68": -0.44, "sum over the atoms from the gas": -0.68}, "work_function_eV": 5.8, "dipole_e_Å": -0.09, "other_bonds_since_the_reactants": "Ir49–Mo65, Ir49–O66, Ir53–Mo65, Ir53–Cl67, Ir56–Cl68 and Ir64–Cl70 formed"}, {"state": "the path's end", "is": "a minimum", "energy_eV": -3.83, "lengths_Å": {"Mo65–Cl68": 4.97, "Mo65–Ir52": 2.39, "Cl68–Ir52": 4.47}, "bonded_neighbours_Å": {"Ir52": "Mo65 2.39, 9 Ir at 2.65 to 2.87", "Mo65": "O66 1.77, Cl69 2.29, Cl70 2.39, Cl67 2.49, Ir52 2.39, Ir49 2.84, Ir64 3.08", "Cl68": "Ir56 2.49, Ir60 2.50, Ir55 2.50"}, "bader_charges_e": {"Ir52": -0.27, "Mo65": 1.87, "Cl68": -0.36, "sum over the atoms from the gas": -0.71}, "work_function_eV": 5.51, "dipole_e_Å": 0.07, "other_bonds_since_the_reactants": "Ir49–Mo65, Ir49–O66, Ir53–Cl67, Ir55–Cl68, Ir56–Cl68, Ir60–Cl68, Ir64–Mo65 and Ir64–Cl70 formed"}]}, "structures": {"about": "Positions in Å of the reacting groups and the atoms that hold them, with the vacuum along +z. The slab is periodic in its plane, so two bonded atoms may be printed a cell apart. The minima and saddles are r²SCAN+rVV10's.", "the path's start": "Ir49 -0.05 6.33 12.61; Ir52 1.36 3.88 12.62; Ir53 2.73 6.29 12.72; Ir55 5.44 1.55 12.55; Ir56 4.09 3.88 12.63; Ir60 6.78 3.91 12.56; Ir64 -1.38 3.88 12.64; Mo65 1.27 5.01 14.85; O66 0.12 6.32 14.65; Cl67 2.99 6.71 15.06; Cl68 3.71 3.62 14.94; Cl69 1.41 4.35 17.04; Cl70 -0.90 3.64 14.97", "the saddle": "Ir49 -0.05 6.33 12.61; Ir52 1.36 3.87 12.65; Ir53 2.73 6.29 12.72; Ir55 5.44 1.54 12.55; Ir56 4.10 3.88 12.61; Ir60 6.78 3.91 12.56; Ir64 -1.38 3.88 12.63; Mo65 1.20 5.01 14.84; O66 0.07 6.34 14.66; Cl67 3.02 6.55 15.08; Cl68 3.99 3.44 14.91; Cl69 1.47 4.19 16.96; Cl70 -0.98 3.68 14.98", "the path's end": "Ir49 -0.04 6.34 12.62; Ir52 1.39 3.85 12.69; Ir53 2.74 6.29 12.64; Ir55 5.42 1.52 12.59; Ir56 4.05 3.91 12.56; Ir60 6.79 3.94 12.58; Ir64 -1.39 3.90 12.68; Mo65 0.70 4.69 14.81; O66 -0.08 6.27 14.66; Cl67 2.80 6.01 15.02; Cl68 5.41 3.14 14.50; Cl69 1.49 3.53 16.62; Cl70 -1.41 3.59 15.08"}, "notes_on_the_results": {"doubts": ["At the path's start Mo65–Cl68 parted already. No saddle was located for that, and one may lie higher.", "Another proposed path, which might be lower, came to nothing in DFT. The path has a hump, at which no saddle was found."]}, "run_times": ["search for the step's paths with the learned potential PET-MAD and D3(BJ) (70 atoms): 2,052 s on 16 vCPUs (AMD EPYC).", "first guesses at the step's saddles with the learned potential PET-MAD and D3(BJ) (70 atoms): 217 s on 16 vCPUs (AMD EPYC).", "searches for saddles and their ends with a learned potential, and not DFT, 3 runs (70 atoms): 28 to 98 s each on one shared H100.", "turning groups about their bonds, with no energies: 1 s on 4 vCPUs (AMD EPYC).", "relaxations with a learned potential, and not DFT, 2 runs (70 atoms): 33 to 36 s each on one shared H100.", "checks of the proposed structures with the learned potential PET-MAD and D3(BJ), 2 runs (70 atoms): 16 to 81 s each on 8 vCPUs (AMD EPYC).", "r²SCAN+rVV10 relaxation in our DFT code, with the learned potential PET-MAD choosing the steps, 8 runs (64 to 70 atoms): 95 to 629 s each on 16 vCPUs (AMD EPYC, Intel Xeon).", "r²SCAN+rVV10 single point in our DFT code, with a search for lower electronic states, 11 runs (64 to 70 atoms): 545 to 3,781 s each on 16 vCPUs (AMD EPYC, Intel Xeon).", "r²SCAN+rVV10 relaxation of a molecule in our DFT code, with the learned potential PET-MAD choosing the steps (6 atoms): 39 s on 8 vCPUs (AMD EPYC).", "r²SCAN+rVV10 single point of a molecule in our DFT code, with a search for lower electronic states (6 atoms): 34 s on 8 vCPUs (AMD EPYC).", "r²SCAN+rVV10 search for saddles and their ends in our DFT code, with the learned potential PET-MAD choosing the steps (70 atoms): 37,079 s on 16 vCPUs (Intel Xeon).", "search for the lowest product with the learned potential PET-MAD and D3(BJ) (70 atoms): 374 s on 16 vCPUs (AMD EPYC).", "rev-vdW-DF2 single point of a molecule in our DFT code, with a search for lower electronic states (6 atoms): 17 s on 8 vCPUs (AMD EPYC).", "RPBE single point of a molecule in our DFT code, with a search for lower electronic states (6 atoms): 10 s on 8 vCPUs (AMD EPYC).", "rev-vdW-DF2 single point in our DFT code, with a search for lower electronic states (64 atoms): 251 s on 16 vCPUs (AMD EPYC).", "RPBE single point in our DFT code, with a search for lower electronic states (64 atoms): 260 s on 16 vCPUs (AMD EPYC).", "rev-vdW-DF2 single points on 3 structures in our DFT code, with a search for lower electronic states (70 atoms): 1,373 s on 16 vCPUs (AMD EPYC).", "RPBE single points on 3 structures in our DFT code, with a search for lower electronic states (70 atoms): 1,197 s on 16 vCPUs (AMD EPYC).", "r²SCAN+rVV10 force constants by finite differences in our DFT code, 4 runs (64 to 70 atoms): 198 to 5,375 s each on 16 vCPUs (AMD EPYC, Intel Xeon, Intel Xeon 6975P-C).", "r²SCAN+rVV10 force constants by finite differences in our DFT code (6 atoms): 107 s on 8 vCPUs (AMD EPYC)."]}